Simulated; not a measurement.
{"formula": "Rb2TiSeS2", "space_group": "Cmcm", "property": "spin–orbit splittings at the band edges", "method": {"name": "r²SCAN with spin–orbit coupling", "program": "dft", "known_error": "In our tests on 11 semiconductors with no atom heavier than tellurium, r²SCAN's split-off energies were typically 5% under the measured ones (in Carrier and Wei, arXiv:cond-mat/0403409), while its gaps are usually too narrow, and its spin splittings have had only one test against measurement (Sakano et al., arXiv:1205.3005)."}, "notes": ["The bands, and so the gap, were made self-consistent with spin–orbit coupling, with no atom moved.", "The crystal has an inversion, which with time reversal keeps every level twofold, so no band's spins are split.", "Coordinates of k are in the reciprocal axes of the conventional cell.", "The remaining notes are on the crystal's structure and ground state.", "The gap in r²SCAN+rVV10 is typically 20 to 30% too narrow, by our tests."], "caution": "The crystal's structure or ground state is in some doubt; see the notes after the results.", "values": {"r²SCAN_gap_without_the_coupling_eV": 1.38, "r²SCAN_gap_with_the_coupling_eV": 1.38, "valence_top_at": "zone-boundary point k = (1, 0, 0)", "conduction_bottom_at": "zone-boundary point k = (1, 0, 0)", "valence_spin_splitting_meV": 0, "valence_spin_splitting_coefficient_α_eV_Å": 0, "conduction_spin_splitting_meV": 0, "conduction_spin_splitting_coefficient_α_eV_Å": 0}, "structure": {"cell": {"a": 11.843, "b": 8.968, "c": 6.497}, "sites": [["Rb", "8g", 0.1584, 0.1719, 0.25], ["Ti", "4c", 0, 0.5772, 0.25], ["Se", "4c", 0, 0.8401, 0.25], ["S", "8e", 0.3639, 0, 0]], "relaxed_in": "r²SCAN+rVV10", "starting_structure": "a guess, made by putting other elements into another crystal's structure, and relaxing or resizing it with learned potentials"}, "ground_state": {"method": "r²SCAN+rVV10", "program": "dft", "energy_above_hull_meV_per_atom": 0, "magnetic_order": "none"}, "notes_on_the_results": {"notes": ["Without the coupling, neither edge is a threefold level that lies clear of the other bands, so no split-off energy is given.", "The remaining notes are on the crystal's structure and ground state.", "Learned potentials relaxed some other structures of this formula and put them higher, and DFT didn't calculate them, so one may still be lower."]}, "run_times": {"this_property": ["r²SCAN single point, 2 runs (12 atoms): 11 s (36 k-points) and 17 s (144 k-points) on 4 vCPUs (Intel Xeon).", "r²SCAN single point with band energies (12 atoms, 36 k-points, bands at 52 k-points): 12 s on 16 vCPUs (Intel Xeon).", "r²SCAN single point with band energies (12 atoms, 36 k-points, bands at 11 k-points): 18 s on 4 vCPUs (Intel Xeon).", "r²SCAN+SOC single point with band energies (12 atoms, 36 k-points, with a search for the band edges over many further k-points): 17 s on 16 vCPUs (Intel Xeon).", "Together these used 11 vCPU-minutes."]}}